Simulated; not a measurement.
{"formula": "Ca5Si2Te2", "space_group": "Cmce", "property": "electric field gradients and quadrupole couplings", "method": {"name": "r²SCAN+rVV10", "program": "dft", "known_error": "In our tests on 74 crystals, 83 quadrupole couplings of various elements lay typically 10% from the measured ones, and within 25% four times in five, though small ones can be far off."}, "notes": ["The gradients are for atoms at rest. Vzz is the tensor's principal value of largest size. A coupling is the size of eQVzz/h, for the isotope's tabulated quadrupole moment Q (Stone, IAEA, INDC(NDS)-0833, 2021). A site's number counts its element's sites in the structure's order.", "Spin–orbit coupling is left out, which can move the gradients at and beside Te. In our tests it moved some heavy elements' by next to nothing, and Bi's in Bi₂Se₃ by over half.", "The remaining notes are on the crystal's structure and ground state.", "Without spin–orbit coupling, a narrow gap in r²SCAN+rVV10 of a compound of Sb, Te, Hg or Tl can be too wide as well as too narrow."], "caution": "Some of these results are doubtful; see the notes after them.", "values": {"sites": {"Ca1": {"Vzz_1e21_V_per_m2": 2.83, "asymmetry": 0.05, "Vzz_axis": "along a (towards a neighbouring Te)", "isotope": "43Ca", "quadrupole_coupling_size_MHz": 2.8, "highest_NQR_line_MHz": 0.599}, "Ca2": {"Vzz_1e21_V_per_m2": 0.77, "asymmetry": 0.35, "Vzz_axis": "towards a neighbouring Te", "isotope": "43Ca", "quadrupole_coupling_size_MHz": 0.756, "highest_NQR_line_MHz": 0.16}, "Si": {"Vzz_1e21_V_per_m2": 4.49, "asymmetry": 0.03}, "Te": {"Vzz_1e21_V_per_m2": 5.23, "asymmetry": 0.84}}}, "structure": {"cell": {"a": 15.798, "b": 7.911, "c": 7.924}, "sites": [["Ca", "4a", 0, 0, 0], ["Ca", "16g", 0.1284, 0.171, 0.3299], ["Si", "8f", 0, 0.1133, 0.6128], ["Te", "8d", 0.2059, 0, 0]], "relaxed_in": "r²SCAN+rVV10", "starting_structure": "a guess, made by putting other elements into another crystal's structure, and relaxing or resizing it with learned potentials"}, "ground_state": {"method": "r²SCAN+rVV10", "program": "dft", "energy_above_hull_meV_per_atom": 0, "magnetic_order": "none"}, "notes_on_the_results": {"notes": ["Where the asymmetry is near 1, Vzz's sign and axis say little."]}, "run_times": {"this_property": ["r²SCAN+rVV10 single point with electric field gradients (18 atoms, 90 k-points): 16 s on 16 vCPUs (AMD EPYC)."]}}